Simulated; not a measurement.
{"title": "Selective deposition: H₂ [hydrogen] on what Ru(acac)₃ [tris(acetylacetonato)ruthenium] leaves on AlN(0001), with NH₂ on three in four of the top Al atoms and NH₃ on the rest", "notation": "A star marks what is bound to the surface. acac is acetylacetonato. Where an atom is called the face's, it may be the fragment's.", "series": [{"series": "Selective deposition: H₂ [hydrogen] on what Ru(acac)₃ [tris(acetylacetonato)ruthenium] leaves on each surface", "what_changes": "the surface"}, {"series": "Selective deposition: H₂ [hydrogen] on what each precursor leaves on AlN(0001), with NH₂ on three in four of the top Al atoms and NH₃ on the rest", "what_changes": "the precursor"}, {"series": "Selective deposition: each co-reactant on what Ru(acac)₃ [tris(acetylacetonato)ruthenium] leaves on AlN(0001), with NH₂ on three in four of the top Al atoms and NH₃ on the rest", "what_changes": "the co-reactant"}], "method": {"slab": "The slab was cut from the bulk crystal, with 4 bilayers, and H on three in four of the back's N atoms, which fills its bands. The lowest 2 bilayers and those H are held. The best arrangements from annealing with the learned potential PET-MAD-S were at most 0.01 eV lower in DFT. It carries the product of the fastest first reaction that was found, N–H* + Ru(acac)₃ → N–Ru(acac)₂* + Hacac. For this record DFT relaxed all but the 57 held atoms of the slab's 172 (Al₄₈RuC₁₀H₄₉N₆₀O₄), in a periodic cell of 10.75 by 10.75 Å at 120° (1.00 nm²) that is 32.5 Å high.", "dft": "Plane-wave PAW DFT, with a cutoff of 540 eV (around which the plane waves fade out), the Γ point alone, Gaussian smearing of 0.01 eV and a dipole correction. Each gas is one molecule in a box, at the same cutoff. Structures were converged on r²SCAN+rVV10's own forces, to 0.03 eV/Å unless a doubt says otherwise, by our optimiser, in which a learned potential only chooses the next point. Each energy is then a single point with a search for lower electronic states, magnetic ones included. The values in HSE06-D3(BJ), optB88-vdW and rev-vdW-DF2 are such single points on r²SCAN+rVV10's structures, and not those methods' own minima or saddles. ωB97M-V was run only where r²SCAN+rVV10 gives the slab a gap of over 1.2 eV in all the states concerned.", "search_for_poses": "The bound state is the lowest unreacted one that the searches for reactions met, so only places near the reacting sites were tried.", "search_for_reactions": "The sorts of reaction were chosen by rule, from the molecule's groups and the face's sites. Each was searched with the potential PET-MAD (PET-MAD-S 1.6, learned from r²SCAN without spin), with D3(BJ) added, from many docked starts at a few sites of each kind, by climbing from half-made bonds and by driving them. A second search with a learned potential proposed further paths. DFT followed the likeliest paths of the likeliest sorts, going by their tops and by how firmly their products are held. A product is its own path's, and a lower one may lie at another site. A saddle has a negative curvature in DFT, and was followed down on both sides. No barrier was searched for between the gas, the bound state and a path's own start. A lower path, or another reaction altogether, may exist.", "states": "All of these are r²SCAN+rVV10's, unless a key names another method. An atom's number is its place in the cell, and a bonded neighbour is any atom within about 1.3 times the sum of the covalent radii, which at a saddle can be a mere contact. Energies count from the surface before the step, with any arriving gas far away. An imaginary wavenumber is from DFT's curvature along a direction that the optimiser's model gave, so its size is a lower limit. Atoms' moments are Hirshfeld's. A slab's gap and edges are those of the whole thin slab at its k-points, surface states and underside included, so they aren't the material's own. Where a molecule has no bound empty level, its LUMO is a state of its box. The dipole is the whole cell's, and is positive where its positive end is on top. Lists of vibrations hold the other atoms still, and so can give a smaller imaginary one. Positions are those of the molecule and the atoms that hold it, with the vacuum along +z."}, "known_errors": ["This method's transition states missed our check against measurements: r²SCAN+rVV10 put 18 of 19, mostly of small molecules on silicon and metals, lower against the gas than experiments do, and was off by 0.38 eV on average (76% of their mean size, or 3.7 decades in a rate at 250 °C), and rev-vdW-DF2 by 0.30 eV (59%). A second check judged r²SCAN+rVV10's mean errors by pass marks that we fixed beforehand. Its measurements are mostly of small molecules, and its desorptions mostly of weakly bound ones, near 200 K. The 55 free-energy barriers to desorption from metals were 22% off, mostly too high, which passes, but is no better than guessing one value for all (rev-vdW-DF2 was 30% off, mostly too low, and misses). Without Au and Ag r²SCAN+rVV10's error is 32%, which would miss. The 31 on bare oxides and graphite were 18% off, which passes (rev-vdW-DF2 was 29% off, and misses). The 20 prefactors of desorption were 1.5 decades off, mostly too high, which only just passes, but is no better than guessing one value for all. The 16 free-energy barriers to a first reaction on metals were 26% off, mostly too low, which misses (rev-vdW-DF2 was 26% off, mostly too low, and misses). The 14 free-energy barriers to a layer's decomposition on metals were 51% off, mostly too high, which misses, and is no better than guessing one value for all (rev-vdW-DF2 was 50% off, and misses). The worst was four times too high, in a perfect layer that left its fragments no free site, and 3 more layers gave no value. The 10 chances that a precursor reacts at a collision were 4.2 decades off, too high in 8, which misses, and is no better than guessing one value for all (rev-vdW-DF2 was 4.0 decades off, too high in 8, and misses). About half of those references are our estimates from the dose that saturates a face, whereas the calculation is for its best site. The 12 chances that H₂ or CH₄ reacts at a collision with a metal were 1.6 decades off, too high in 12, which passes (rev-vdW-DF2 was 1.0 decades off, too high in 10, and passes). The 43 full layers' densities were 27% off, which misses. On metals the outcome was right for 42 of 43 molecules that react on heating, and 18 of 27 that leave whole, which misses. Another 5 of its slowest cases hadn't ended. No rate was checked for a precursor of Mo, Ru or Hf, on a native oxide, or for any precursor on a layer.", "In r²SCAN+rVV10, 39 bound states moved by 0.02 eV on average (1% of the binding), and by 0.2 eV at most. The tops of 34 fastest reactions moved by 0.11 eV (11% of the barrier): four were lower by 0.1 to 0.5 eV, and three were higher, the worst by 0.8 and 1.2 eV. Once a slower reaction's top fell by 0.5 eV, which made it the fastest. Both searches share their potentials and their rules for sites, so they can miss the same path.", "Outside the rates, energies are electronic ones, extrapolated to no smearing, with no zero-point, thermal or entropy terms and no spin–orbit coupling. They hold for this slab and coverage, and the slab's size wasn't varied for this case.", "The face is one ideal slab, without steps, defects or impurities other than any that its description names, and it carries one such molecule in each cell.", "These are calculated steps on ideal slabs, and no forecast of whether or where a film grows, even where the methods agree. A rule that we built on such steps called 22 of 50 published cases of selective deposition rightly (44%), where always saying “no selectivity” gets 25."], "doubts": ["The fragment is taken as given. By r²SCAN+rVV10 at 250 °C and 10 Pa it forms at 10^-8.6 s⁻¹ for each site. That first reaction has doubts of its own.", "Some of these results are doubtful; see the notes after them."], "binding": {"value": {"quantity": "adsorption energy, which is negative where it binds. With its sign turned it's the barrier to desorption, if none lies in the way of adsorption", "eV": {"r²SCAN+rVV10": -0.09, "HSE06-D3(BJ)": -0.11, "optB88-vdW": -0.13, "rev-vdW-DF2": -0.1}, "agreement": "The slab's 4 methods with dispersion agree on the sign, and span 0.04 eV, about a value near zero."}, "held_by": "no bond or hydrogen bond, going by distances", "shortest_distances_Å": {"its H to the face's O": 2.55}, "states": {"the surface alone": {"bonded_neighbours_Å": {"O151": "C149 1.27, Ru144 2.03", "H154": "C145 1.09"}, "bader_charges_e": {"O151": -1.16, "H154": 0.02}, "moments_muB": {"cell": 1.0, "Ru144": 0.66, "N119": 0.21}, "gap_eV": {"r²SCAN+rVV10": 1.37, "HSE06-D3(BJ)": 2.16}, "band_edges_from_the_vacuum_eV": {"r²SCAN+rVV10": {"highest_filled": -3.66, "lowest_empty": -2.29}, "HSE06-D3(BJ)": {"highest_filled": -4.29, "lowest_empty": -2.14}}, "dipole_e_Å": -0.76}, "the free molecule": {"bonded_neighbours_Å": {"H173": "H174 0.74", "H174": "H173 0.74"}, "bader_charges_e": {"H173": 0.0, "H174": 0.0}, "homo_lumo_gap_eV": {"r²SCAN+rVV10": 10.91, "HSE06-D3(BJ)": 11.49}}, "the bound molecule": {"bonded_neighbours_Å": {"O151": "C149 1.27, Ru144 2.03", "H154": "C145 1.09", "H173": "H174 0.75", "H174": "H173 0.75"}, "bader_charges_e": {"O151": -1.16, "H154": 0.02, "H173": 0.04, "H174": -0.04, "sum over the atoms from the gas": -0.01}, "moments_muB": {"cell": 1.0, "Ru144": 0.65, "N119": 0.21}, "gap_eV": {"r²SCAN+rVV10": 1.38, "HSE06-D3(BJ)": 2.17}, "dipole_e_Å": -0.76}}, "vibrations": {"method": "r²SCAN+rVV10, harmonic, with imaginary wavenumbers written as negative", "moving_atoms": "H2", "zero_point_energy_less_the_reactants_eV": 0.07, "wavenumbers_per_cm": [4346, 361, 298, 220, 154, 144]}, "positions_Å": "Ru144 1.80 7.57 18.57; C145 -0.11 0.17 20.14; C149 3.34 6.19 20.64; O151 2.27 6.16 19.97; H154 -0.64 1.11 20.30; H173 1.05 3.92 20.02; H174 0.84 3.21 20.14"}, "reactions": [{"sort": "transfer of its hydrogen to the fragment's acac", "equation": "Ru(acac)₂* + H₂ → RuH(acac)* + Hacac", "reacting_bonds": {"where_the_path's_search_began": "at the grafted Ru, with the molecule's hydrogen going straight to the acac", "bonds_to_form": ["H174–O165", "Ru144–H173"], "bonds_to_break": ["H173–H174"], "bonds_free_to_break_or_stay": ["Ru144–O161", "Ru144–O165"]}, "outcome": "Two saddles were found on the path. Another proposed path has a saddle 1.21 eV lower in r²SCAN+rVV10, but was passed over, as its product was poorer or its other stages higher or not found.", "values": [{"quantity": "barrier, from the bound molecule to the highest saddle", "eV": {"r²SCAN+rVV10": 0.97, "HSE06-D3(BJ)": 1.0, "optB88-vdW": 1.05, "rev-vdW-DF2": 1.02}, "agreement": "The slab's 4 methods with dispersion span 0.08 eV, or 8% of r²SCAN+rVV10's value."}, {"quantity": "energy of the highest saddle, from the reactants apart", "eV": {"r²SCAN+rVV10": 0.88, "HSE06-D3(BJ)": 0.89, "optB88-vdW": 0.92, "rev-vdW-DF2": 0.92}, "agreement": "The slab's 4 methods with dispersion agree on the sign, and span 0.04 eV, or 5% of r²SCAN+rVV10's value."}, {"quantity": "energy of the path's last minimum, from the reactants apart. It lies near or above the products apart, and no barrier between the two is known", "eV": {"r²SCAN+rVV10": 0.88, "HSE06-D3(BJ)": 0.88, "optB88-vdW": 0.92, "rev-vdW-DF2": 0.92}, "agreement": "The slab's 4 methods with dispersion agree on the sign, and span 0.04 eV, or 5% of r²SCAN+rVV10's value."}, {"quantity": "reaction energy with the by-product in the gas, from the reactants apart", "eV": {"r²SCAN+rVV10": 0.5, "HSE06-D3(BJ)": 0.26, "optB88-vdW": 0.73, "rev-vdW-DF2": 0.45}, "agreement": "The slab's 4 methods with dispersion agree on the sign, and span 0.47 eV, or 94% of r²SCAN+rVV10's value."}], "notes": ["Where two minima follow each other on the path, the saddle between them wasn't located. They can differ in conformation or in bonding.", "HSE06-D3(BJ)'s values are less sure, since the program warned of saddle 1 and the surface after the step (dispersion reference change)."], "states": [{"state": "the path's start", "is": "a minimum", "energy_eV": -0.06, "lengths_Å": {"H174–O165": 3.31, "Ru144–H173": 4.72, "H173–H174": 0.74, "Ru144–O161": 2.1, "Ru144–O165": 2.09}}, {"state": "saddle 1", "is": "a saddle", "energy_eV": 0.76, "lengths_Å": {"H174–O165": 2.1, "Ru144–H173": 2.25, "H173–H174": 0.76, "Ru144–O161": 2.11, "Ru144–O165": 2.92}, "angles_deg": {"H173–H174–O165": 141, "Ru144–O165–H174": 50, "H174–H173–Ru144": 81, "O161–Ru144–H173": 84, "O165–Ru144–H173": 62}, "imaginary_wavenumber_per_cm": 73, "bonded_neighbours_Å": {"Ru144": "N119 1.94, N133 2.21, O147 2.01, O151 2.05, O161 2.11", "O161": "C160 1.28, Ru144 2.11", "O165": "C163 1.25", "H173": "H174 0.76", "H174": "H173 0.76"}, "bader_charges_e": {"Ru144": 1.42, "O161": -1.21, "O165": -1.24, "H173": -0.03, "H174": 0.04}, "moments_muB": {"cell": 1.0, "Ru144": 0.66, "N119": 0.22}, "gap_eV": {"r²SCAN+rVV10": 1.43, "HSE06-D3(BJ)": 2.43}, "dipole_e_Å": -0.84}, {"state": "intermediate 1", "is": "a minimum", "energy_eV": 0.64, "lengths_Å": {"H174–O165": 2.01, "Ru144–H173": 1.82, "H173–H174": 0.82, "Ru144–O161": 2.12, "Ru144–O165": 3.27}, "other_bonds_since_the_reactants": "Ru144–H174 formed"}, {"state": "intermediate 2", "is": "a minimum", "energy_eV": 0.63, "lengths_Å": {"H174–O165": 2.02, "Ru144–H173": 1.81, "H173–H174": 0.82, "Ru144–O161": 2.12, "Ru144–O165": 3.27}, "other_bonds_since_the_reactants": "Ru144–H174 formed"}, {"state": "saddle 2", "is": "a saddle", "energy_eV": 0.88, "lengths_Å": {"H174–O165": 1.16, "Ru144–H173": 1.69, "H173–H174": 1.1, "Ru144–O161": 2.14, "Ru144–O165": 3.14}, "angles_deg": {"H173–H174–O165": 155, "Ru144–O165–H174": 19, "H174–H173–Ru144": 95, "O161–Ru144–H173": 79, "O165–Ru144–H173": 42}, "imaginary_wavenumber_per_cm": 150, "bonded_neighbours_Å": {"Ru144": "H173 1.69, O147 2.00, O151 2.05, O161 2.14, N119 2.03, N133 2.21", "O161": "C160 1.26, Ru144 2.14", "O165": "H174 1.16, C163 1.30", "H173": "Ru144 1.69", "H174": "O165 1.16"}, "bader_charges_e": {"Ru144": 1.34, "O161": -1.2, "O165": -1.2, "H173": -0.31, "H174": 0.47}, "moments_muB": {"cell": 1.0, "Ru144": 0.62, "N119": 0.22}, "gap_eV": {"r²SCAN+rVV10": 1.31, "HSE06-D3(BJ)": 2.24}, "dipole_e_Å": -0.78}, {"state": "the path's end", "is": "a minimum", "energy_eV": 0.88, "lengths_Å": {"H174–O165": 1.12, "Ru144–H173": 1.68, "H173–H174": 1.15, "Ru144–O161": 2.14, "Ru144–O165": 3.16}, "bonded_neighbours_Å": {"Ru144": "H173 1.68, O147 1.99, O151 2.05, O161 2.14, N119 2.03, N133 2.21", "O161": "C160 1.26, Ru144 2.14", "O165": "H174 1.12, C163 1.30", "H173": "Ru144 1.68", "H174": "O165 1.12"}, "bader_charges_e": {"Ru144": 1.33, "O161": -1.2, "O165": -1.2, "H173": -0.32, "H174": 0.49}, "moments_muB": {"cell": 1.0, "Ru144": 0.62, "N119": 0.21}, "gap_eV": {"r²SCAN+rVV10": 1.3, "HSE06-D3(BJ)": 2.2}, "dipole_e_Å": -0.77}, {"state": "the surface after the step", "is": "a minimum", "lengths_Å": {"Ru144–H173": 1.56}, "bonded_neighbours_Å": {"Ru144": "H173 1.56, N119 1.96, N133 2.11, O151 2.05, O147 2.06", "H173": "Ru144 1.56"}, "bader_charges_e": {"Ru144": 1.11, "H173": -0.17}, "moments_muB": {"cell": 1.0, "Ru144": 0.7, "N119": 0.2}, "gap_eV": {"r²SCAN+rVV10": 0.94, "HSE06-D3(BJ)": 1.75}, "band_edges_from_the_vacuum_eV": {"r²SCAN+rVV10": {"highest_filled": -3.63, "lowest_empty": -2.69}, "HSE06-D3(BJ)": {"highest_filled": -4.41, "lowest_empty": -2.66}}, "dipole_e_Å": -1.05}, {"state": "the leaving gas", "is": "a molecule of C₅H₈O₂", "lengths_Å": {"H174–O165": 1.03}, "bonded_neighbours_Å": {"O161": "C160 1.25", "O165": "H174 1.03, C163 1.31", "H174": "O165 1.03"}, "bader_charges_e": {"O161": -1.2, "O165": -1.2, "H174": 0.64}, "homo_lumo_gap_eV": {"r²SCAN+rVV10": 4.08, "HSE06-D3(BJ)": 4.96}}], "vibrations_at_its_top": {"method": "r²SCAN+rVV10, harmonic, with imaginary wavenumbers written as negative", "moving_atoms": "C5H12O2", "zero_point_energy_less_the_reactants_eV": 0.12, "wavenumbers_per_cm": [3496, 3412, 3367, 3167, 3146, 3132, 3088, 3086, 3019, 3007, 1808, 1611, 1548, 1524, 1471, 1463, 1457, 1450, 1407, 1377, 1368, 1351, 1254, 1229, 1173, 1167, 1121, 1049, 1042, 1027, 1019, 985, 953, 945, 940, 911, 810, 780, 663, 656, 644, 583, 556, 413, 406, 288, 259, 214, 201, 171, 160, 133, 119, 82, 71, 44, -113]}, "positions_Å": {"saddle 2": "N119 1.89 6.33 16.99; N133 1.56 9.12 17.05; Ru144 1.89 7.57 18.59; O147 3.53 8.64 18.98; O151 2.46 5.99 19.76; C159 -1.68 5.51 20.21; C160 -0.94 6.78 19.86; O161 0.02 6.63 19.05; C162 -1.45 7.98 20.42; C163 -1.15 9.32 20.19; C164 -2.01 10.39 20.79; O165 -0.17 9.78 19.49; H166 -2.08 5.55 21.23; H167 -1.03 4.65 20.09; H168 -2.54 5.40 19.54; H169 -2.30 7.82 21.08; H170 -2.77 9.99 21.45; H171 -1.37 11.09 21.33; H172 -2.50 10.95 19.99; H173 1.46 8.38 20.01; H174 0.72 9.03 19.52", "the surface after the step": "N119 1.75 6.27 16.94; N133 1.62 9.22 16.92; Ru144 2.37 7.68 18.14; O147 3.25 9.16 19.29; O151 3.22 6.24 19.33; H173 1.09 7.62 19.03"}}], "rates": {"about": "Rates are by transition-state theory, from each named method's energies on r²SCAN+rVV10's structures, with a value for each temperature. The spread is the range of the methods' logarithms. rev-vdW-DF2 and optB88-vdW are close kin, so their agreement shows little. Gases are ideal, with their translation, rigid rotation, symmetry number and spin. Calculated vibrations are r²SCAN+rVV10's harmonic ones, of the whole molecule and of the surface's light atoms that it engages. A small imaginary one counts as real, and any under 50 cm⁻¹ is raised to that. Every site is taken to cover 0.2 nm², to match the calculated one, to ignore its neighbours and to trap each molecule that strikes it while it's empty. Desorption follows from that by detailed balance. “At once” marks a constant over kT/h, about 10¹³ s⁻¹, where this theory fails and no spread is given. A reaction's rate is how fast an unreacted site is converted for good, if that were its only reaction. A product can fall back until its by-product leaves, or until a further step uses it up, which is assumed to take a second. Only the time that a site spends unreacted is counted, so a rate can exceed that step's. The rate includes the wait for a molecule, so it can't exceed the collisions, and methods that all reach that limit may still differ on the barrier. Tunnelling, other conformers and a weakly bound molecule's free gliding are left out, so the spread isn't the whole error. These are single steps on an ideal face, and not rates of growth.", "celsius": [150, 250, 350, 450], "gas_pressure_Pa": 10, "log10_collisions_with_a_site_per_second": [5.3, 5.2, 5.2, 5.1], "the_whole_molecule": {"vibrations": "calculated", "entropy_of_adsorption_J_per_mol_K_at_250_C_and_1_bar": -84, "desorption": {"log10_rate_constant_per_second": {"r²SCAN+rVV10": ["at once", "at once", "at once", "at once"], "rev-vdW-DF2": ["at once", "at once", "at once", "at once"], "optB88-vdW": [12.9, 13.0, 13.1, 13.1], "HSE06-D3(BJ)": ["at once", "at once", "at once", "at once"]}}, "log10_share_of_sites_taken_if_it_did_not_react": {"r²SCAN+rVV10": [-8.1, -8.1, -8.2, -8.2], "rev-vdW-DF2": [-8.0, -8.1, -8.1, -8.2], "optB88-vdW": [-7.7, -7.8, -7.9, -7.9], "HSE06-D3(BJ)": [-7.9, -8.0, -8.1, -8.1], "spread": [0.4, 0.3, 0.3, 0.3]}}, "reactions": [{"equation": "Ru(acac)₂* + H₂ → RuH(acac)* + Hacac", "vibrations": "calculated", "over_its_transition_state_from_the_bound_molecule": {"log10_prefactor_per_second_at_250_C": 10.3, "arrhenius_activation_energy_eV_at_250_C": {"r²SCAN+rVV10": 0.94, "rev-vdW-DF2": 0.98, "optB88-vdW": 1.02, "HSE06-D3(BJ)": 0.96}, "log10_rate_constant_per_second": {"r²SCAN+rVV10": [-0.9, 1.3, 2.7, 3.8], "rev-vdW-DF2": [-1.4, 0.9, 2.4, 3.5], "optB88-vdW": [-1.8, 0.5, 2.1, 3.2], "HSE06-D3(BJ)": [-1.2, 1.1, 2.5, 3.6], "spread": [0.9, 0.8, 0.6, 0.6]}}, "log10_reverse_rate_constant_per_second": {"r²SCAN+rVV10": ["at once", "at once", 13.0, 13.0], "rev-vdW-DF2": ["at once", "at once", 13.0, 13.0], "optB88-vdW": ["at once", "at once", 13.0, 13.0], "HSE06-D3(BJ)": ["at once", 13.0, 13.0, 13.0], "spread": [null, null, 0.0, 0.0]}, "log10_chance_that_a_colliding_molecule_reacts_before_it_leaves": {"r²SCAN+rVV10": [-14.4, -12.1, -10.6, -9.6], "rev-vdW-DF2": [-14.8, -12.5, -10.9, -9.8], "optB88-vdW": [-14.9, -12.5, -11.0, -9.9], "HSE06-D3(BJ)": [-14.4, -12.2, -10.7, -9.6], "spread": [0.5, 0.4, 0.4, 0.3]}, "log10_rate_per_site_per_second": {"r²SCAN+rVV10": [-9.1, -6.9, -5.4, -4.4], "rev-vdW-DF2": [-9.6, -7.3, -5.8, -4.7], "optB88-vdW": [-9.6, -7.3, -5.8, -4.7], "HSE06-D3(BJ)": [-9.2, -7.0, -5.5, -4.5], "spread": [0.5, 0.4, 0.4, 0.3]}}]}, "notes_on_the_results": {"doubts": ["The slab is undoped, so the field of the crystal's spontaneous polarisation isn't screened by carriers. Its lowest empty level lies at its back, which narrows its gap and can take an adsorbate's electron.", "D3's coefficients for Ru switch near these structures, by a step of about 0.15 eV for each such atom, so HSE06-D3(BJ)'s values are less sure."]}, "run_times": ["r²SCAN+rVV10 relaxation, with the learned potential PET-MAD choosing the steps, 6 runs (159 to 174 atoms): 250 to 888 s each on 16 vCPUs (AMD EPYC, Intel Xeon).", "r²SCAN+rVV10 single point, with a search for lower electronic states, 12 runs (159 to 174 atoms): 104 to 232 s each on 16 vCPUs (AMD EPYC, Intel Xeon).", "r²SCAN+rVV10 relaxation of a molecule in the DFT code, with the learned potential PET-MAD choosing the steps, 2 runs (2 to 15 atoms): 13 to 41 s each on 8 vCPUs (AMD EPYC).", "r²SCAN+rVV10 single point of a molecule in the DFT code, with a search for lower electronic states, 2 runs (2 to 15 atoms): 18 to 32 s each on 8 vCPUs (AMD EPYC).", "search for the step's paths with the learned potential PET-MAD and D3(BJ) (174 atoms): 4,469 s on 16 vCPUs (Intel Xeon).", "first guesses at the step's saddles with the learned potential PET-MAD and D3(BJ) (174 atoms): 537 s on 16 vCPUs (Intel Xeon).", "searches for saddles and their ends with a learned potential, and not DFT, 3 runs (174 atoms): 23 to 370 s each on one shared H100.", "turning groups about their bonds, with no energies: 4 s on 4 vCPUs (Intel Xeon).", "checks of the proposed structures with the learned potential PET-MAD and D3(BJ) (174 atoms): 1,467 s on 8 vCPUs (Intel Xeon).", "r²SCAN+rVV10 search for saddles and their ends in the DFT code, with the learned potential PET-MAD choosing the steps (174 atoms): 3,136 s on 32 vCPUs (AMD EPYC).", "anneals by molecular dynamics, and relaxations with a learned potential, and not DFT (159 atoms): 67 s on one shared H100.", "rev-vdW-DF2 single point of a molecule in the DFT code, with a search for lower electronic states, 2 runs (2 to 15 atoms): 10 to 32 s each on 8 vCPUs (AMD EPYC, Intel Xeon).", "optB88-vdW single point of a molecule in the DFT code, with a search for lower electronic states, 2 runs (2 to 15 atoms): 10 to 37 s each on 8 vCPUs (AMD EPYC, Intel Xeon).", "HSE06-D3(BJ) single point of a molecule in the DFT code, with a search for lower electronic states, 2 runs (2 to 15 atoms): 9 to 45 s each on 8 vCPUs (AMD EPYC, Intel Xeon).", "rev-vdW-DF2 single point, with a search for lower electronic states (172 atoms): 160 s on 16 vCPUs (Intel Xeon).", "optB88-vdW single point, with a search for lower electronic states (172 atoms): 162 s on 16 vCPUs (Intel Xeon).", "HSE06-D3(BJ) single point, with a search for lower electronic states (172 atoms): 431 s on 16 vCPUs (Intel Xeon).", "rev-vdW-DF2 single points on 5 structures in the DFT code, with a search for lower electronic states (174 atoms): 378 s on 16 vCPUs (Intel Xeon).", "optB88-vdW single points on 5 structures in the DFT code, with a search for lower electronic states (174 atoms): 740 s on 16 vCPUs (Intel Xeon).", "HSE06-D3(BJ) single points on 5 structures in the DFT code, with a search for lower electronic states (174 atoms): 1,164 s on 16 vCPUs (AMD EPYC).", "r²SCAN+rVV10 force constants by finite differences in the DFT code, 9 runs (159 to 174 atoms): 177 to 4,701 s each on 16 vCPUs (AMD EPYC, Intel Xeon).", "r²SCAN+rVV10 force constants by finite differences in the DFT code, 2 runs (2 to 15 atoms): 25 to 441 s each on 8 vCPUs (AMD EPYC)."]}